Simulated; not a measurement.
{"formula": "CaZnAsCl", "space_group": "R-3m", "property": "orbital make-up of the electronic states", "method": {"name": "r²SCAN+rVV10, with Löwdin's projections of the states", "program": "our DFT code", "known_error": "In our tests on 61 crystals, our DFT code and VASP agreed within 0.05 eV on a centre and 1 point on a share nine times in ten, but another choice of orbitals often changes a share by 10 to 60% of itself, and typically moves a centre by 0.1 eV, or by 0.3 for an early metal's d and 0.7 for a metal's p."}, "notes": ["Our DFT code projects the states on free atoms' orbitals, made orthogonal by Löwdin's method, and our own script averages over energy, so counts and shares are approximate.", "A shell's centre is the mean energy of the middle 80% of its filled states, over all its element's atoms, and its marks are the means around their 10% and 90% points. Its count includes its share of the bonds, so a formally empty shell has one too.", "In our tests against measurement (in arXiv:1505.05245 and arXiv:2007.11150), r²SCAN put the d states of Zn and Cd 1.6 to 3.2 eV too high.", "Energies are from the valence-band top, and states are counted down to −17 eV. A shell may have gaps between its marks, so its centre is a mean and needn't be a level. Weight in a distant band can pull a mark far out, and the centre too.", "The shares of the highest filled and the lowest empty state are means over any states that are degenerate with them. Those within 0.3 eV can differ, since a flatter band nearby can outweigh that state.", "The empty d shell of Ca is projected on for the shares, and not for the counts.", "The d shell of Ca is wide enough to take in part of the neighbours' states, so its weight in the filled states can be too high.", "The remaining notes are on the crystal's structure and ground state.", "The gap in r²SCAN+rVV10 is typically 20 to 30% too narrow, by our tests."], "caution": "Some of these results are doubtful; see the notes after them.", "values": {"filled_shells": {"Zn 3d": {"electrons_per_atom": 10.0, "centre_eV": -7.19, "lower_mark_eV": -7.4, "upper_mark_eV": -6.9}, "As 4s": {"electrons_per_atom": 1.8, "centre_eV": -10.87, "lower_mark_eV": -11.7, "upper_mark_eV": -6.5}, "As 4p": {"electrons_per_atom": 4.8, "centre_eV": -2.57, "lower_mark_eV": -5.6, "upper_mark_eV": -0.9}, "Cl 3p": {"electrons_per_atom": 5.7, "centre_eV": -4.41, "lower_mark_eV": -5.1, "upper_mark_eV": -3.8}}, "shares_within_0.3_eV_of_the_valence_band_top_percent": {"As 4p": 81, "Ca 3d": 10, "Zn 3d": 4, "Cl 3p": 2, "the rest": 3}, "shares_within_0.3_eV_of_the_conduction_band_bottom_percent": {"As 4s": 13, "Ca 3d": 11, "As 4p": 7, "Zn 3d": 1, "the rest": 69}, "shares_of_the_highest_filled_state_percent": {"As 4p": 83, "Ca 3d": 9, "Zn 3d": 4, "Cl 3p": 2, "the rest": 2}, "shares_of_the_lowest_empty_state_percent": {"As 4s": 16, "Ca 3d": 6, "As 4p": 1, "Zn 3d": 1, "the rest": 77}}, "structure": {"cell": {"a": 4.122, "c": 37.528}, "sites": [["Ca", "6c", 0, 0, 0.0934], ["Zn", "6c", 0, 0, 0.3093], ["As", "6c", 0, 0, 0.3781], ["Cl", "6c", 0, 0, 0.2038]], "relaxed_in": "r²SCAN+rVV10", "starting_structure": "a calculated one from the Alexandria database"}, "ground_state": {"method": "r²SCAN+rVV10", "program": "our DFT code", "energy_above_hull_meV_per_atom": 17, "magnetic_order": "none"}, "notes_on_the_results": {"notes": ["The rest of the states lies in shells that aren't named, such as most elements' outer s, or in no orbital, as between the atoms. At the conduction-band bottom it is so large that the named shells are a poor description. Most metals' empty p shells aren't projected on, so their neighbours' counts and shares take in part of that weight."]}, "run_times": {"this_property": ["Our DFT code, r²SCAN+rVV10 single point with density of states, 2 runs (8 atoms, 7×7×7 k-mesh, 16×16×16 k-mesh for the density of states): 19 to 37 s each on 16 vCPUs.", "Of these, the runs added for the analysis of the shells (methods run: r²SCAN+rVV10) used 5.1 vCPU-minutes.", "Of these, the runs added for the analysis of the band edges (methods run: r²SCAN+rVV10) used 9.9 vCPU-minutes.", "A calculation may also rest on runs that weren't added for it."]}}